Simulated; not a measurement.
{"material": "amorphous SiO₂/largely crystalline HfO₂ with an oxide layer of 75% Ga and 25% Be", "family": "dipole layers between amorphous silica and largely crystalline hafnia", "design": {"dopant": "Be", "codopant": "Ga", "share": 75}, "added_cations_1e14_per_cm2": {"Be": 1.81, "Ga": 5.44}, "method": "Learned potentials made this structure. NEP89 quenched the two films, and PET-MAD relaxed them, and then, with every mass set to 25 u, melted the middle of the stack at 5000 K, held it at 3200 K for 4.5 ps, cooled it to 1400 K in 9 ps and then to 100 K, and relaxed it. r²SCAN at 500 eV (PAW, Γ point, dipole correction) then relaxed it for up to 12 steps, towards 0.12 eV/Å. Atoms tagged 0 stayed where the potentials put them, and those tagged 2 moved as one body. The undoped stacks' and crystalline oxides' values were calculated beforehand in the DFT code, with the same PAW files. A threshold shift is the vacuum step of a blank, which is the same stack with a layer of HfO₂, less this stack's.", "check_against_measurements": "This method missed its check: for six elements, differences between mean shifts were 0.32 V off, where 0.25 was allowed and predicting no change gives 0.44. That supports a large change's direction, and not its size. The other quantities are unchecked. No measured shift was compared for Be. No measured shift was compared for Ga.", "limits": "There is no silicon channel, gate metal or fixed charge, and the layer was put at the interface by hand. The potentials have no explicit long-range electrostatics. PET-MAD's energies favour large dipoles more than r²SCAN's do, so it probably exaggerates differences between layers. The slab's free faces can set its gap. The melt's height is fixed by an assumed volume for each oxide, which the added thickness mostly repeats.", "note": "This is one small glass. Its step scatters from glass to glass by 0.6 to 1.2 V, depending on the layer, so only the mean of many is a prediction. A state's shares are as the DFT code divides it among the atoms, and another division would give other shares.", "zero_of_the_shifts": "The blank only adds HfO₂ to HfO₂, which should shift nothing, yet its vacuum step lies 0.26 ± 0.05 V from that of the stack with no layer, for an unknown cause. So the zero of these shifts is unsure by about that much, and those from the blank were mostly more negative than the measured ones.", "threshold_shift_of_all_cells_V": {"mean": 0.163, "standard_error": 0.08, "cells": 128, "mean_from_the_stack_with_no_layer": 0.428}, "r2SCAN": {"vacuum_step_hafnia_less_silica_eV": -1.144, "slab_gap_eV": 4.128, "highest_filled_state_shares": {"O": 0.92, "Si": 0.01, "Hf": 0.01, "Ga": 0.03, "Be": 0.03}, "lowest_empty_state_shares": {"O": 0.54, "Si": 0.01, "Hf": 0.29, "Ga": 0.14, "Be": 0.01}, "threshold_shift_V": 0.176, "largest_force_left_eV_per_angstrom": 0.078, "dopants": {"Be": {"effective_coordination_number": 2.9, "oxygen_bond_angstrom": 1.561, "share_of_its_oxygens_on_Si": 0.2, "share_of_its_oxygens_on_Hf": 0.4}, "Ga": {"effective_coordination_number": 4.08, "oxygen_bond_angstrom": 1.864, "share_of_its_oxygens_on_Si": 0.14, "share_of_its_oxygens_on_Hf": 0.86}}, "Si_O_Si_bridges": 45, "oxygens_on_one_Si": 6, "O_O_bonds": 0}, "structure_from_the_learned_potentials": {"cell_angstrom": [10.5, 10.5, 29.0], "elements": "O O O Si O O Si O O Si Si Si O O Si Si O Si O Si O Si Si Si O O Si O Si O O O Si Si O O Si O O Si O O Si O O O O O O O O O O Si O Si Si O O Si O O O O O O O O Si O O O O Hf Hf O O O O O O O O Hf Hf O O Hf O O O Hf O O O O Hf Hf O O O O Hf O Hf O O O Hf O Hf Hf O O O O O Hf Hf Hf O O O Hf Hf O O Hf O Hf O O O Hf O Hf O O O O Hf O Hf O Ga O O Ga O O Be O O O Ga Be Ga O Ga O O Ga O", "tags": "0110111100111100010000100000110111010111101111010000110011100111100010102121122122212112121111111122221112222122121112211221221112222211211222111111111111111111111", "positions_angstrom": [[9.99, 1.163, 5.646], [5.722, 0.757, 10.822], [4.507, 8.316, 13.198], [6.334, 0.602, 7.436], [10.099, 8.357, 9.627], [8.955, 6.632, 14.841], [8.764, 3.063, 11.464], [0.635, 9.546, 11.646], [8.33, 4.993, 8.138], [7.31, 4.896, 9.402], [0.211, 1.739, 9.531], [3.642, 7.654, 9.54], [8.501, 10.176, 10.907], [1.279, 2.581, 10.35], [10.016, 8.405, 8.026], [2.273, 7.023, 7.256], [2.165, 5.665, 6.358], [7.308, 7.401, 11.255], [5.89, 4.426, 8.722], [10.462, 2.546, 6.435], [2.137, 4.033, 8.427], [7.879, 7.685, 6.212], [4.766, 5.11, 14.357], [8.198, 4.75, 6.522], [9.816, 9.944, 7.526], [5.176, 10.099, 6.884], [4.969, 8.501, 7.106], [7.59, 0.715, 6.417], [6.405, 2.609, 13.581], [7.28, 6.383, 10.021], [8.616, 7.689, 7.65], [3.664, 4.578, 15.427], [0.884, 4.726, 12.441], [9.681, 9.03, 11.047], [2.608, 6.528, 8.781], [7.716, 3.909, 10.575], [9.007, 10.452, 6.2], [1.572, 3.877, 13.672], [3.835, 2.87, 10.516], [6.926, 10.233, 10.379], [3.066, 0.529, 11.429], [3.49, 7.952, 6.661], [4.757, 6.981, 12.323], [8.82, 7.791, 11.783], [9.359, 1.964, 10.414], [5.047, 2.006, 12.849], [8.546, 9.016, 5.449], [9.972, 3.944, 12.042], [6.987, 0.029, 8.801], [0.841, 7.789, 7.305], [8.214, 6.169, 5.679], [1.482, 3.083, 6.074], [4.236, 6.917, 10.822], [4.385, 1.549, 11.384], [6.249, 7.796, 6.368], [5.566, 3.624, 7.323], [2.409, 3.662, 10.056], [6.395, 6.751, 12.434], [0.998, 0.309, 9.528], [2.477, 4.132, 6.842], [10.492, 2.224, 8.018], [5.976, 4.134, 13.969], [6.487, 8.742, 10.836], [2.718, 8.9, 9.99], [4.079, 5.699, 13.041], [5.664, 2.043, 7.636], [4.088, 3.887, 6.695], [4.992, 8.235, 8.694], [1.894, 10.102, 10.703], [6.736, 4.058, 6.275], [1.948, 4.797, 11.148], [9.41, 3.754, 6.092], [3.574, 0.365, 21.537], [8.412, 0.464, 19.349], [2.162, 5.622, 22.022], [2.581, 9.055, 19.955], [2.239, 5.426, 20.005], [8.783, 2.123, 23.502], [8.785, 9.119, 23.503], [10.261, 0.916, 18.673], [1.047, 0.372, 21.737], [6.298, 3.874, 21.737], [0.725, 9.123, 23.549], [4.506, 5.722, 17.192], [10.078, 0.372, 23.129], [2.746, 4.302, 17.776], [10.49, 7.214, 19.112], [2.163, 9.122, 22.023], [5.66, 7.261, 17.935], [8.784, 5.624, 23.504], [9.803, 3.728, 15.348], [8.487, 4.011, 19.066], [7.712, 2.208, 19.911], [7.959, 2.922, 17.4], [4.774, 1.957, 18.986], [10.142, 8.605, 14.006], [4.036, 7.626, 19.477], [3.526, 0.309, 19.394], [8.826, 7.366, 21.545], [3.533, 9.12, 23.495], [8.826, 0.368, 21.546], [0.724, 2.123, 23.55], [6.342, 9.065, 17.363], [4.648, 9.106, 16.076], [1.253, 5.904, 18.395], [6.299, 0.374, 21.737], [3.573, 3.869, 21.539], [1.045, 3.872, 21.734], [4.826, 7.372, 23.124], [8.68, 5.614, 17.703], [7.414, 9.123, 22.03], [2.161, 2.123, 22.022], [7.639, 5.616, 19.93], [5.972, 2.122, 23.55], [2.512, 0.102, 17.695], [5.442, 4.042, 17.639], [10.494, 4.029, 18.888], [4.826, 0.371, 23.123], [10.078, 3.872, 23.128], [1.639, 3.897, 15.631], [0.818, 5.554, 16.38], [1.048, 7.371, 21.736], [6.299, 7.374, 21.739], [3.841, 3.826, 19.42], [4.826, 3.872, 23.123], [5.973, 5.622, 23.551], [0.165, 8.8, 16.373], [5.914, 2.147, 17.198], [2.95, 7.006, 17.87], [7.413, 2.123, 22.029], [3.531, 2.12, 23.493], [3.533, 5.623, 23.494], [0.726, 5.621, 23.549], [10.078, 7.371, 23.128], [8.267, 8.375, 17.457], [8.58, 7.272, 19.16], [3.575, 7.368, 21.538], [2.295, 2.169, 19.808], [7.752, 9.112, 19.863], [8.823, 3.87, 21.546], [7.414, 5.623, 22.031], [5.973, 9.124, 23.55], [0.557, 0.196, 16.808], [4.474, 1.443, 16.101], [5.515, 8.2, 14.69], [6.989, 0.455, 17.858], [0.488, 6.185, 12.948], [0.926, 2.485, 18.62], [1.219, 2.276, 16.782], [6.914, 2.064, 15.065], [0.785, 9.061, 14.888], [4.66, 5.63, 19.432], [7.763, 2.498, 12.656], [5.349, 6.359, 15.301], [8.927, 8.393, 15.563], [9.982, 7.086, 13.627], [9.419, 5.382, 16.041], [4.957, 9.445, 18.993], [8.683, 2.344, 15.744], [1.831, 10.229, 15.132], [7.083, 8.891, 15.327], [3.426, 10.48, 16.016], [9.461, 0.736, 15.829]]}, "structure_after_r2SCAN": {"cell_angstrom": [10.5, 10.5, 29.0], "elements": "O O O Si O O Si O O Si Si Si O O Si Si O Si O Si O Si Si Si O O Si O Si O O O Si Si O O Si O O Si O O Si O O O O O O O O O O Si O Si Si O O Si O O O O O O O O Si O O O O Hf Hf O O O O O O O O Hf Hf O O Hf O O O Hf O O O O Hf Hf O O O O Hf O Hf O O O Hf O Hf Hf O O O O O Hf Hf Hf O O O Hf Hf O O Hf O Hf O O O Hf O Hf O O O O Hf O Hf O Ga O O Ga O O Be O O O Ga Be Ga O Ga O O Ga O", "tags": "0110111100111100010000100000110111010111101111010000110011100111100010102121122122212112121111111122221112222122121112211221221112222211211222111111111111111111111", "positions_angstrom": [[9.99, 1.163, 5.646], [5.67, 0.708, 10.782], [4.372, 8.146, 13.147], [6.334, 0.602, 7.436], [10.094, 8.35, 9.624], [8.915, 6.423, 14.725], [8.738, 2.996, 11.418], [0.602, 9.52, 11.64], [8.33, 4.993, 8.138], [7.31, 4.896, 9.402], [0.197, 1.694, 9.513], [3.645, 7.638, 9.529], [8.467, 10.137, 10.922], [1.257, 2.539, 10.336], [10.016, 8.405, 8.026], [2.273, 7.023, 7.256], [2.165, 5.665, 6.358], [7.261, 7.374, 11.24], [5.89, 4.426, 8.722], [10.462, 2.546, 6.435], [2.137, 4.033, 8.427], [7.879, 7.685, 6.212], [4.736, 4.933, 14.256], [8.198, 4.75, 6.522], [9.816, 9.944, 7.526], [5.176, 10.099, 6.884], [4.969, 8.501, 7.106], [7.59, 0.715, 6.417], [6.38, 2.486, 13.502], [7.235, 6.384, 9.989], [8.616, 7.689, 7.65], [3.636, 4.357, 15.3], [0.871, 4.61, 12.393], [9.647, 8.989, 11.053], [2.608, 6.528, 8.781], [7.714, 3.903, 10.564], [9.007, 10.452, 6.2], [1.553, 3.702, 13.576], [3.811, 2.814, 10.46], [6.897, 10.202, 10.373], [3.018, 0.502, 11.422], [3.49, 7.952, 6.661], [4.708, 6.842, 12.264], [8.782, 7.727, 11.731], [9.323, 1.904, 10.357], [4.989, 1.944, 12.8], [8.546, 9.016, 5.449], [9.949, 3.856, 12.0], [6.987, 0.029, 8.801], [0.841, 7.789, 7.305], [8.214, 6.169, 5.679], [1.482, 3.083, 6.074], [4.253, 6.824, 10.749], [4.339, 1.5, 11.341], [6.249, 7.796, 6.368], [5.566, 3.624, 7.323], [2.391, 3.614, 10.03], [6.357, 6.697, 12.411], [0.99, 0.27, 9.51], [2.477, 4.132, 6.842], [10.492, 2.224, 8.018], [6.008, 4.018, 13.912], [6.446, 8.721, 10.843], [2.716, 8.867, 10.012], [4.076, 5.504, 12.918], [5.664, 2.043, 7.636], [4.088, 3.887, 6.695], [4.992, 8.235, 8.694], [1.863, 10.062, 10.7], [6.736, 4.058, 6.275], [1.935, 4.744, 11.113], [9.41, 3.754, 6.092], [3.498, 0.072, 21.39], [8.341, 0.173, 19.211], [2.086, 5.329, 21.874], [2.508, 8.773, 19.81], [2.145, 5.115, 19.853], [8.707, 1.83, 23.354], [8.709, 8.826, 23.355], [10.195, 0.62, 18.547], [0.971, 0.079, 21.589], [6.222, 3.58, 21.59], [0.649, 8.83, 23.401], [4.456, 5.473, 17.083], [10.002, 0.078, 22.981], [2.678, 4.042, 17.613], [10.419, 6.947, 18.976], [2.087, 8.829, 21.875], [5.606, 7.006, 17.845], [8.708, 5.33, 23.356], [9.746, 3.467, 15.22], [8.426, 3.731, 18.926], [7.653, 1.919, 19.77], [7.894, 2.653, 17.272], [4.691, 1.687, 18.856], [10.051, 8.443, 13.884], [3.977, 7.366, 19.346], [3.451, 0.034, 19.256], [8.75, 7.073, 21.397], [3.457, 8.827, 23.348], [8.75, 0.074, 21.398], [0.648, 1.83, 23.402], [6.286, 8.806, 17.27], [4.596, 8.911, 16.0], [1.178, 5.646, 18.248], [6.223, 0.081, 21.589], [3.497, 3.576, 21.391], [0.969, 3.579, 21.586], [4.75, 7.079, 22.976], [8.64, 5.342, 17.561], [7.338, 8.83, 21.882], [2.085, 1.83, 21.874], [7.567, 5.326, 19.783], [5.896, 1.829, 23.403], [2.445, -0.154, 17.559], [5.38, 3.78, 17.512], [10.426, 3.738, 18.732], [4.75, 0.078, 22.975], [10.002, 3.578, 22.98], [1.617, 3.648, 15.531], [0.766, 5.296, 16.24], [0.972, 7.078, 21.588], [6.223, 7.08, 21.591], [3.749, 3.56, 19.275], [4.75, 3.579, 22.975], [5.897, 5.329, 23.403], [0.128, 8.546, 16.238], [5.844, 1.894, 17.085], [2.885, 6.738, 17.75], [7.337, 1.83, 21.881], [3.455, 1.827, 23.345], [3.457, 5.33, 23.346], [0.65, 5.328, 23.401], [10.002, 7.078, 22.98], [8.222, 8.128, 17.33], [8.511, 6.983, 19.02], [3.499, 7.075, 21.39], [2.208, 1.889, 19.665], [7.662, 8.822, 19.714], [8.747, 3.577, 21.398], [7.338, 5.33, 21.883], [5.897, 8.831, 23.402], [0.491, -0.061, 16.669], [4.39, 1.236, 15.979], [5.438, 8.024, 14.598], [6.914, 0.196, 17.737], [0.492, 6.067, 12.905], [0.845, 2.193, 18.472], [1.159, 2.009, 16.637], [6.851, 1.856, 14.949], [0.724, 8.845, 14.753], [4.572, 5.355, 19.291], [7.726, 2.377, 12.565], [5.266, 6.191, 15.208], [8.86, 8.18, 15.456], [9.931, 6.917, 13.546], [9.37, 5.132, 15.887], [4.888, 9.194, 18.88], [8.626, 2.092, 15.622], [1.768, 10.004, 14.98], [7.02, 8.67, 15.225], [3.355, 10.265, 15.883], [9.375, 0.471, 15.718]]}, "run_times": ["melt and quench of 2 cells with the learned potential PET-MAD, 64 runs (163 atoms): 2,956 to 6,486 s each on 4 vCPUs (AMD EPYC).", "r²SCAN relaxation, 128 runs (163 atoms): 114 to 1,093 s each on 16 vCPUs (AMD EPYC, Intel Xeon).", "HSE06 single point, 4 runs (163 atoms): 380 to 1,127 s each on 16 vCPUs (AMD EPYC, Intel Xeon)."]}